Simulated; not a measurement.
{"formula": "Zr8Si", "space_group": "I4/mmm", "property": "orbital make-up of the electronic states", "method": {"name": "r²SCAN, with Löwdin's projections of the states", "program": "our DFT code", "known_error": "In our tests on 61 crystals, our DFT code and VASP agreed within 0.05 eV on a centre and 1 point on a share nine times in ten, but another choice of orbitals often changes a share by 10 to 60% of itself, and typically moves a centre by 0.1 eV, or by 0.3 for an early metal's d and 0.7 for a metal's p."}, "notes": ["Our DFT code projects the states on free atoms' orbitals, made orthogonal by Löwdin's method, and our own script averages over energy, so counts and shares are approximate.", "A shell's centre is the mean energy of the middle 80% of its filled states, over all its element's atoms, and its marks are the means around their 10% and 90% points. Its count includes its share of the bonds, so a formally empty shell has one too.", "Energies are from the Fermi level, and states are counted down to −17 eV. A shell may have gaps between its marks, so its centre is a mean and needn't be a level. Weight in a distant band can pull a mark far out, and the centre too.", "Densities of states are of both spins, and are converged to about 5%, except beside narrow peaks and in dips. Those at the Fermi level are averaged over about 0.1 eV, so beside a steep edge they take in its tail.", "The rest of the states lies in shells that aren't named, such as most elements' outer s, or in no orbital, as between the atoms. Most metals' empty p shells aren't projected on, so their neighbours' counts and shares take in part of that weight."], "values": {"filled_shells": {"Zr 4d": {"electrons_per_atom": 3.1, "centre_eV": -1.42, "lower_mark_eV": -3.0, "upper_mark_eV": -0.3}, "Si 3p": {"electrons_per_atom": 3.1, "centre_eV": -2.95, "lower_mark_eV": -4.2, "upper_mark_eV": -0.9}}, "states_at_the_fermi_level_per_eV_per_atom": 0.88, "mean_states_per_eV_per_atom_in_ranges_from_the_fermi_level": {"−1.5 to 0 eV": 1.13, "−0.3 to 0 eV": 0.93, "0 to 0.3 eV": 1.01, "0 to 1.5 eV": 1.02}, "shares_at_the_fermi_level_percent": {"Zr 4d": 88, "Si 3p": 2, "the rest": 11}, "states_at_the_fermi_level_per_eV_per_atom_of_its_element": {"Zr 4d": 0.87, "Si 3p": 0.13}}, "structure": {"cell": {"a": 9.577, "c": 4.268}, "sites": [["Zr", "8h", 0.3422, 0.3422, 0], ["Zr", "8i", 0.3279, 0, 0], ["Si", "2a", 0, 0, 0]], "relaxed_in": "r²SCAN", "starting_structure": "a calculated one from the Alexandria database"}, "ground_state": {"method": "r²SCAN", "program": "our DFT code", "energy_above_hull_meV_per_atom": 140, "magnetic_order": "none"}, "notes_on_the_results": {"notes": ["Within 1.5 eV of the Fermi level the density of states, per eV and atom and averaged over about 0.1 eV, is highest (1.57) at −0.50 eV. It stays above half of that from −1.13 to +1.33 eV. Within 1.5 eV of the Fermi level it is lowest (0.54) at +1.45 eV."]}, "run_times": {"this_property": ["Our DFT code, r²SCAN single point with density of states (9 atoms, 9×9×9 k-mesh, 17×17×17 k-mesh for the density of states): 27 s on 16 vCPUs (AMD EPYC)."]}}